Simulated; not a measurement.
{"formula": "RbMnP", "space_group": "P4/nmm", "property": "magnetic ordering temperature, exchange couplings and magnons", "method": {"name": "r²SCAN linear response, with a classical Monte Carlo", "program": "The DFT code and UppASD 6.0.2"}, "notes": ["The spins are turned slightly, with all the electrons free to relax, and the energy is mapped on E = −Σ J e·e over pairs of unit vectors, so a positive J favours parallel spins.", "The magnons are from linear spin-wave theory without anisotropy.", "The Curie–Weiss temperature is much rougher than an ordering temperature, and can have the wrong sign where couplings compete.", "A coupling's neighbours are the number of such pairs that an atom of its first site has, on average.", "With the same couplings, quantum spins S would have mean-field and Curie–Weiss temperatures (S + 1)/S times as large as these classical ones.", "The remaining notes are on the crystal's structure and ground state.", "Without a U, the gap in r²SCAN+rVV10 of a compound with moments on an open d shell can be several times too narrow.", "r²SCAN+rVV10 can choose the wrong magnetic order, or give one to a crystal that really has none."], "caution": "Some of these results are doubtful; see the notes after them.", "values": {"neel_temperature_K": 369, "mean_field_temperature_K": 1090, "curie_weiss_temperature_K": -2230, "model_keeps_the_order": true, "magnon_bandwidth_meV": 125, "fastest_magnon_speed_km_per_s": 34, "slowest_magnon_speed_km_per_s": 13, "mean_spins_with_what_they_induce_μB": {"Mn": 4.56}, "chief_couplings": [{"pair": "Mn–Mn", "distance_Å": 2.99, "neighbours": 4, "spins": "opposed", "J_meV": -106.4}, {"pair": "Mn–Mn", "distance_Å": 4.23, "neighbours": 4, "spins": "parallel", "J_meV": -37.5}, {"pair": "Mn–Mn", "distance_Å": 5.99, "neighbours": 4, "spins": "parallel", "J_meV": 0.9}, {"pair": "Mn–Mn", "distance_Å": 10.03, "neighbours": 8, "spins": "opposed", "J_meV": -0.1}]}, "structure": {"origin_choice": 2, "cell": {"a": 4.233, "c": 8.051}, "sites": [["Rb", "2c", 0.25, 0.25, 0.3554], ["Mn", "2a", 0.75, 0.25, 0], ["P", "2c", 0.25, 0.25, 0.8357]], "relaxed_in": "r²SCAN+rVV10", "starting_structure": "a calculated one from the Materials Project"}, "ground_state": {"method": "r²SCAN+rVV10", "program": "dft", "energy_above_hull_meV_per_atom": 0, "magnetic_order": "antiferromagnetic"}, "notes_on_the_results": {"notes": ["In this calculation it is an insulator.", "All of one atom's couplings add up to: Mn +281 meV. In such a sum each counts as positive where it favours this order. The model fades them out between 7 and 14 Å, and each sum is of the faded ones, though the chief couplings are given whole. In the model, parallel spins lie 429 meV per spin above this order, with the structure held.", "In the model this order is stable against every small turn, so no spiral, canting or other order lies lower.", "In one direction its order has next to no stiffness, since its layers or chains are hardly coupled or since couplings cancel, and a lone layer or chain of such spins never quite orders. So the Monte Carlo's figure is only an estimate: the temperature at which the order spreads across the finite sample that was simulated, or across one of its layers. Whether and where the real crystal orders would depend on its anisotropy and on quantum fluctuations, which are left out. Couplings that oppose this order cancel 35% of those that favour it. The Monte Carlo's figure is sensitive to errors in that share.", "The response is on a k-mesh of 98 points, with a smearing of 0.05 eV.", "For Cr, Mn, Fe and Ni, r²SCAN's couplings are usually too strong (judging by Alaei et al., arXiv:2504.15764). Classical spins order too low, which partly hides that in the temperature.", "The remaining notes are on the crystal's structure and ground state.", "The crystal's relaxation moved far from the starting structure.", "The crystal's strongest bonds, judged by their lengths, formed layers before its relaxation, and now form a three-dimensional network."]}, "run_times": {"this_property": ["r²SCAN single point (12 atoms, 50 k-points, spin-polarised, light settings): 10 s on 4 vCPUs (AMD EPYC).", "r²SCAN single point with exchange couplings (12 atoms, 98 k-points, spin-polarised): 80 s on 16 vCPUs (Intel Xeon).", "UppASD, classical Heisenberg Monte Carlo temperature scan with the model's ground state and spin waves (4 spins and 316 couplings per cell, supercells of some thousands of spins): 6.2 min on 2 vCPUs (AMD EPYC).", "Together these used 34 vCPU-minutes."]}}